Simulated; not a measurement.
{"formula": "AgPdF3", "space_group": "P2_1/m", "property": "band gap under pressure", "method": {"name": "r²SCAN, from cells of slightly less and more volume with the shape and atoms relaxed, at 0 K", "program": "dft", "known_error": "In our tests of r²SCAN on nine mostly stiff crystals without moments, the gap's dE/d ln V was on average 1.0 eV from the measured one and its dE/dP 7 meV per GPa, though a soft crystal's error per GPa can be many times that."}, "notes": ["The remaining notes are on the crystal's structure and ground state.", "r²SCAN puts Cu's and Ag's filled d levels too high, so such a compound's gap is typically 1 to 2 eV too narrow, and can close."], "caution": "Some of these results are doubtful; see the notes after them.", "values": {"gap_slope_with_pressure_meV_per_GPa": null, "gap_slope_with_log_volume_eV": null, "least_direct_gap_slope_with_log_volume_eV": null, "hydrostatic_bulk_modulus_GPa": null}, "structure": {"cell": {"a": 4.33, "b": 6.733, "c": 4.87, "beta": 96.83}, "sites": [["Ag", "2e", 0.3366, 0.25, 0.413], ["Pd", "2a", 0, 0, 0], ["F", "2e", 0.8316, 0.25, 0.8203], ["F", "4f", 0.2878, 0.5182, 0.7202]], "relaxed_in": "r²SCAN", "starting_structure": "a calculated one from the Alexandria database"}, "ground_state": {"method": "r²SCAN", "program": "dft", "energy_above_hull_meV_per_atom": 7, "band_gap_eV": 0.67, "magnetic_order": "none"}, "notes_on_the_results": {"notes": ["Under pressure the structure rearranges, with atoms moving by up to 0.12 Å, so the numbers that follow may be far off, and don't count as results. With 2% less and more volume (steps of 0.02 in ln V), and the shape and atoms relaxed, the pressure changes by +0.68 and −0.56 GPa, which is a bulk modulus of 31.0 GPa. Each 1% of volume changes a by 1.86%, b by −0.07% and c by −0.83%, and the angles too. The r²SCAN gap changes by −25 meV when squeezed and by +45 meV when stretched. Those make no single slope. The squeezed side alone gives a dE/d ln V of 1.23 eV and the stretched side 2.23, and neither counts as a result. The least direct gap changes by −61 meV when squeezed and by +86 meV when stretched. Those make no single slope. The squeezed side alone gives a dE/d ln V of 3.05 eV and the stretched side 4.30, and neither counts as a result."]}, "run_times": {"this_property": ["r²SCAN relaxation in a fixed cell, 9 runs (10 atoms, 252 k-points): from 8 s (1 step) to 21 s (4 steps) on 16 vCPUs (AMD EPYC), summing to 2.2 min.", "r²SCAN single point with band energies, 3 runs (10 atoms, bands at 82 k-points): from 13 s (150 k-points) to 14 s (168 k-points) on 4 vCPUs (AMD EPYC), summing to 41 s.", "Together these used 37 vCPU-minutes."]}}